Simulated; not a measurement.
{"formula": "TmCoGe", "space_group": "Pnma", "property": "magnetic ground state among collinear orders", "method": {"name": "r²SCAN", "program": "our DFT code", "known_error": "On metals of V to Ni other than oxides and halides in our tests, it told rightly whether a magnet has a net moment or is an antiferromagnet in 82 of 96, made strong magnets' net moments 14% too large on average, and gave moments to 13 of 22 that have no magnetic order. Its competing phases and elements may have used one too. Put on one zero, their energies agreed within 0.13 meV per atom in nine of ten, but about one magnetic run in fifty ended in another state."}, "notes": ["The moments are spins alone, and a site's is that within a sphere whose radius is about 0.4 of its atom's shortest bond.", "Tm is calculated as trivalent, with its 4f electrons held in the core, so their moment and levels are left out. Its PAW file is pslibrary's, regenerated with an added f projector that was set by agreement with VASP.", "r²SCAN can give a metal moments that are too large, or that the real one lacks, and can choose the wrong order."], "caution": "Some of these results are doubtful; see the notes after them.", "values": {"magnetic_order_without_4f_moments": "antiferromagnetic", "kind_of_order_is_decided_in_this_method": true, "net_moment_without_4f_moments_μB_per_formula_unit": 0.0, "site_moments_without_4f_moments_μB": {"Co": [1.17, -1.17]}, "list_of_orders": [{"order": "the ground state's order (spins opposed in half of the Co–Co pairs at 3.09 Å, 2/3 at 4.29 Å and all at 5.57 Å)", "energy_meV_per_magnetic_atom": -52}, {"order": "spins opposed in half of the Co–Co pairs at 3.09 Å, 2/3 at 4.29 Å and none at 5.57 Å", "energy_meV_per_magnetic_atom": -51}, {"order": "spins opposed in none of the Co–Co pairs at 3.09 Å, all at 4.29 Å and all at 5.57 Å", "energy_meV_per_magnetic_atom": -51}, {"order": "spins opposed in half of the Co–Co pairs at 3.09 Å, half at 4.29 Å and half at 5.57 Å", "energy_meV_per_magnetic_atom": -49}, {"order": "spins opposed in all of the Co–Co pairs at 3.09 Å, 2/3 at 4.29 Å and none at 5.57 Å (0.9 μB on Co)", "energy_meV_per_magnetic_atom": -12.5}, {"order": "parallel spins (0.4 μB on Co)", "energy_meV_per_magnetic_atom": 0}]}, "structure": {"cell": {"a": 6.828, "b": 4.19, "c": 7.123}, "sites": [["Tm", "4c", 0.013, 0.25, 0.2025], ["Co", "4c", 0.3447, 0.25, 0.9374], ["Ge", "4c", 0.2063, 0.25, 0.6029]], "relaxed_in": "r²SCAN", "starting_structure": "a calculated one from the Materials Project"}, "ground_state": {"method": "r²SCAN", "program": "our DFT code", "energy_above_hull_meV_per_atom": 0}, "notes_on_the_results": {"notes": ["By their coarse meshes of k-points, the list's energies can be several meV off.", "Spins are opposed in half of the Co–Co pairs at 3.11 Å and in all at 4.19 Å. The spins form alternating (210) layers, 2.6 Å apart.", "This is the lowest state found from 15 collinear starts. The list's distances and energies, per Co, are from rougher runs with fewer k-points, on the structure relaxed from parallel spins. With the two compared states relaxed and with the full k-points, this state lies 63 meV per Co below parallel spins. The list leaves out further states, from −49 up.", "In its magnetic order, a distortion strains the crystal by up to 0.4% and shifts atoms by up to 0.01 Å, which is averaged out in the structure that is given."]}}